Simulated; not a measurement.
{"formula": "La2YBi3", "space_group": "Immm", "property": "optical response and colour of a metal", "method": {"name": "r²SCAN+rVV10", "program": "dft", "known_error": "In our tests on 21 metals, its reflectance near 633 nm missed the measured one by 4 percentage points in the median, but by 19 to 28 in copper, TiN and AuAl₂, and in an earlier test by 38 in VN."}, "notes": ["The spectrum is that of independent particles, without local fields or spin–orbit coupling. The free electrons' damping isn't calculated, but taken as 0.1 eV. The transitions between bands are smeared by 0.1 eV, and their lifetimes, which would smooth peaks and dips, are left out.", "A reflectance is a flat surface's at normal incidence, and the colour is that of its mirror reflection in daylight. They and ε are means over polarisations. The film is free-standing and has that mean ε, and the sunlight is AM1.5G. The sphere is far smaller than the wavelength, and a value for a range is a mean over photon energy. The dip is the lowest clear local minimum from 390 to 750 nm, and its place is only rough.", "r²SCAN+rVV10 misplaces the f levels of La, so the transitions from or to them are unreliable."], "caution": "Some of these results are doubtful; see the notes after them.", "structure": {"cell": {"a": 4.609, "b": 6.534, "c": 13.803}, "sites": [["La", "4i", 0, 0, 0.3318], ["Y", "2a", 0, 0, 0], ["Bi", "2d", 0.5, 0, 0.5], ["Bi", "4j", 0.5, 0, 0.1598]], "relaxed_in": "r²SCAN+rVV10", "starting_structure": "a calculated one from the Alexandria database"}, "values": {"unscreened_plasma_energy_of_free_electrons_eV": null, "polarisation_of_plasmon_and_onset": "none, as they are those of the mean ε", "lowest_plasmon_eV": null, "interband_onset_eV": null, "reflectance_percent": {"450 nm": 41, "550 nm": 39, "633 nm": 39, "650 nm": 38}, "permittivity_at_633_nm": {"ε1": 11, "ε2": 11}, "dip_in_reflectance": {"wavelength_nm": 670, "reflectance_percent": 38}, "interband_ε2": {"0.5 eV": 1.7, "0.75 eV": 8.4, "1 eV": 13, "1.25 eV": 14, "1.5 eV": 12, "2 eV": 11, "3 eV": 13, "5 eV": 10}, "colour_CIELAB": {"L*": 69, "a*": 0, "b*": -1, "C*": 1}, "sunlight_absorbed_by_an_opaque_piece_percent": 59, "daylight_through_a_10_nm_film_percent": 34, "width_of_hyperbolic_range_eV": 0.0, "absorption_of_a_small_sphere_in_water_um2_per_um3": {"400 to 700 nm": 11, "700 to 1350 nm": 4.5}, "mean_interband_ε2_from_800_to_2500_nm": 11}, "ground_state": {"method": "r²SCAN+rVV10", "program": "dft", "energy_above_hull_meV_per_atom": 14, "magnetic_order": "none"}, "notes_on_the_results": {"notes": ["In this method it is a semimetal, whose few free carriers depend on how the Fermi level is smeared. Their plasma energy comes out about 1.4 eV, which is too rough to count as a value, and the plasmon gets none either.", "Up to 8 eV, the mean ε₂ of the transitions between bands has local peaks of 15 at 1.2 eV and 14 at 3.6 eV. It is already over 1 at 0.3 eV, the lowest energy that is looked at, so no onset is given.", "The absorption of a small sphere of it in water has no strong, clear peak between 0.5 and 5 eV, but rises to 51 μm² per μm³ by 5 eV. The sphere's plasmon needs ε₁ near −3.5 and a small ε₂.", "From 4.59 eV to 4.66 eV, ε₁ is negative for one polarisation and positive for another. But to count as hyperbolic it has to be larger in size than ε₂ in both, and no such range is 0.05 eV wide. Within that stretch it comes nearest at 4.63 eV, where ε is 0.07 + 12i along a, 0.45 + 12i along b and −0.38 + 11i along c.", "The remaining notes are on the crystal's structure and ground state.", "Another structure of this formula, one from OQMD in space group P-3m1, lies 9 meV per atom below the crystal.", "Spin–orbit coupling takes the ground state's density of states at the Fermi level from 0.10 to 0.16 per eV per atom."]}, "run_times": {"this_property": ["r²SCAN+rVV10 single point with independent-particle optics (6 atoms, 320 k-points, 160-point k-mesh for the optics, 125 bands, k·p interpolation between the k-points): 1.7 min on 4 vCPUs (Intel Xeon)."]}}